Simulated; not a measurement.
{"film": "amorphous In–Ga–Zn oxide (In:Ga:Zn = 2:1:2)", "defect": "none", "method": "Plane-wave PAW DFT in VASP 6.6.1, with the potentials In_d, Ga_d_GW, Zn, O and H, at 450 eV, in a periodic amorphous cell of about 72 metal atoms, made self-consistent at the one k-point (¼, ¼, ¼). Each run begins with a rough one in PBEsol, which in a charged cell gives a BRMIX warning, as it starts from neutral atoms. Every run is a single point at a structure that r²SCAN relaxed in our DFT code, in a cell that a learned potential had quenched. The O K edge is the absorption of X-rays by one O's 1s electron, in the dipole approximation, as the mean of three polarisations. The cell is made self-consistent, without spin, with a whole 1s electron or half of one taken from that O and from the cell, in the meta-GGA r²SCAN or LAK. With that density held, the empty levels are found at four special k-points. A line's energy is its level, plus the cost in total energy of the whole hole in the same functional, plus one constant for each method, which puts crystalline ZnO's highest peak at 537.6 eV, the median of seven published spectra, which span 1.1 eV. Lines are Gaussians, 1 eV wide at half height, and there are no vibrations or excitations of a second electron. Everything is for 528 to 548 eV. The edge is where the cross-section first reaches 0.25 Mb, the mean energy is weighted by it, and a peak is a maximum that stands out by 3% of the highest. An initial-state shift is the depth of r²SCAN's 1s level with no hole, less the mean in the perfect cell. The O were drawn at random. In, Ga and Zn count as bonded to O within 2.65, 2.35 and 2.5 Å, and to H within 2.45, 2.2 and 2.25, and H to O within 1.3.", "film's_making": "The film is modelled by 7 cubic, periodic and stoichiometric cells of 161 atoms, with no surface and no hydrogen of their own. A learned potential cooled each from a melt, at 10 K/ps from 1,900 to 700 K, at no pressure. 1 more of this film's cells was dropped for beginning to crystallise. r²SCAN relaxed the cells to zero pressure, though a cube keeps a shear stress of about 1 GPa, and aged them: it put a vacancy (neutral, and +2) or a proton at each O, or a hydride beside each metal atom, relaxed, undid that and relaxed again, and kept any form that was over 0.04 eV lower with no O–O or metal–metal bond. A wider search can still find lower ones. A sputtered or ALD film isn't made so, and its structure may differ.", "known_errors": "At three sites in r²SCAN with a whole hole, a 3×3×3 mesh in place of the four k-points changed the cross-section by 1% on average, and moved the edge and peaks by at most 0.1 eV, though a faint peak can come or go. No larger cell was tried, and no second code has repeated a spectrum.", "lab_check": "Six measured peaks of crystalline β-Ga₂O₃, In₂O₃ and Mg(OH)₂ were compared with our nearest ones. On the scale that we had fixed beforehand, from the highest peaks of ZnO and MgO, r²SCAN's with a whole hole were 1.0 eV off on average, or 30% of the peaks' spacing, which misses our bar of 15%. That matched different peaks of MgO, so after seeing the spectra we set the scale here on ZnO alone. On it the miss is 0.5 eV (15%) with a whole hole in either functional, which is no fresh test. Half a hole does as well on the oxides, but gives no separate first peak in the hydroxide. The heights weren't checked, and we found no measured spectrum of a film like these or of a defect.", "summary_of": "O K edges", "density_g/cm³": 6.03, "cells": 7, "the edge of an O drawn at random, in eV": {"values": 56, "mean": {"r²SCAN, whole hole": 531.96, "r²SCAN, half a hole": 531.86, "LAK, whole hole": 531.9}, "standard_deviation": {"r²SCAN, whole hole": 0.51, "r²SCAN, half a hole": 0.59, "LAK, whole hole": 0.52}, "least": {"r²SCAN, whole hole": 530.97, "r²SCAN, half a hole": 530.82, "LAK, whole hole": 530.9}, "most": {"r²SCAN, whole hole": 533.01, "r²SCAN, half a hole": 533.02, "LAK, whole hole": 532.96}, "mean_by_the_atom's_neighbours,_or_for_a_hydroxyl's_H_by_its_O's": {"Ga2Zn (5 values)": {"r²SCAN, whole hole": 532.6, "r²SCAN, half a hole": 532.68, "LAK, whole hole": 532.56}, "GaZn3 (3 values)": {"r²SCAN, whole hole": 532.7, "r²SCAN, half a hole": 532.64, "LAK, whole hole": 532.65}, "In2Ga2 (3 values)": {"r²SCAN, whole hole": 532.28, "r²SCAN, half a hole": 532.18, "LAK, whole hole": 532.25}, "In2GaZn (5 values)": {"r²SCAN, whole hole": 532.04, "r²SCAN, half a hole": 531.9, "LAK, whole hole": 531.99}, "In2Zn2 (8 values)": {"r²SCAN, whole hole": 531.81, "r²SCAN, half a hole": 531.65, "LAK, whole hole": 531.75}, "In3Zn (7 values)": {"r²SCAN, whole hole": 531.52, "r²SCAN, half a hole": 531.34, "LAK, whole hole": 531.45}, "InGaZn (6 values)": {"r²SCAN, whole hole": 532.0, "r²SCAN, half a hole": 531.93, "LAK, whole hole": 531.94}, "InGaZn2 (3 values)": {"r²SCAN, whole hole": 532.12, "r²SCAN, half a hole": 532.02, "LAK, whole hole": 532.08}}}, "the mean energy of an O drawn at random, in eV": {"values": 56, "mean": {"r²SCAN, whole hole": 538.49, "r²SCAN, half a hole": 538.73, "LAK, whole hole": 538.45}, "standard_deviation": {"r²SCAN, whole hole": 0.27, "r²SCAN, half a hole": 0.35, "LAK, whole hole": 0.27}, "least": {"r²SCAN, whole hole": 537.98, "r²SCAN, half a hole": 538.05, "LAK, whole hole": 537.91}, "most": {"r²SCAN, whole hole": 539.13, "r²SCAN, half a hole": 539.51, "LAK, whole hole": 539.12}, "mean_by_the_atom's_neighbours,_or_for_a_hydroxyl's_H_by_its_O's": {"Ga2Zn (5 values)": {"r²SCAN, whole hole": 538.76, "r²SCAN, half a hole": 539.17, "LAK, whole hole": 538.72}, "GaZn3 (3 values)": {"r²SCAN, whole hole": 538.63, "r²SCAN, half a hole": 538.96, "LAK, whole hole": 538.6}, "In2Ga2 (3 values)": {"r²SCAN, whole hole": 538.45, "r²SCAN, half a hole": 538.73, "LAK, whole hole": 538.45}, "In2GaZn (5 values)": {"r²SCAN, whole hole": 538.5, "r²SCAN, half a hole": 538.74, "LAK, whole hole": 538.48}, "In2Zn2 (8 values)": {"r²SCAN, whole hole": 538.38, "r²SCAN, half a hole": 538.59, "LAK, whole hole": 538.34}, "In3Zn (7 values)": {"r²SCAN, whole hole": 538.27, "r²SCAN, half a hole": 538.37, "LAK, whole hole": 538.24}, "InGaZn (6 values)": {"r²SCAN, whole hole": 538.48, "r²SCAN, half a hole": 538.76, "LAK, whole hole": 538.42}, "InGaZn2 (3 values)": {"r²SCAN, whole hole": 538.6, "r²SCAN, half a hole": 538.92, "LAK, whole hole": 538.57}}}, "film's_spectrum,_as_the_mean_of_56_O": {"cross-section_in_Mb_at_every_0.5_eV_from_528_eV": {"r²SCAN, whole hole": "0.00 0.00 0.00 0.00 0.01 0.02 0.07 0.16 0.32 0.50 0.67 0.81 0.89 0.92 0.89 0.83 0.78 0.76 0.74 0.74 0.73 0.71 0.67 0.63 0.59 0.54 0.50 0.47 0.44 0.41 0.38 0.36 0.35 0.34 0.34 0.33 0.33 0.33 0.33 0.33 0.34", "r²SCAN, half a hole": "0.00 0.00 0.00 0.00 0.02 0.05 0.11 0.21 0.34 0.50 0.64 0.76 0.85 0.91 0.92 0.90 0.89 0.89 0.90 0.91 0.90 0.88 0.85 0.80 0.76 0.71 0.66 0.61 0.57 0.52 0.48 0.45 0.43 0.41 0.40 0.39 0.38 0.38 0.38 0.38 0.38", "LAK, whole hole": "0.00 0.00 0.00 0.00 0.01 0.03 0.08 0.18 0.33 0.51 0.67 0.80 0.89 0.91 0.87 0.81 0.75 0.73 0.71 0.70 0.70 0.67 0.64 0.60 0.56 0.52 0.48 0.46 0.43 0.40 0.38 0.36 0.35 0.34 0.33 0.33 0.32 0.33 0.33 0.33 0.33"}, "peaks_in_eV_(and_Mb)": {"r²SCAN, whole hole": "534.4 (0.92)", "r²SCAN, half a hole": "534.8 (0.92)", "LAK, whole hole": "534.4 (0.91)"}, "edge_eV": {"r²SCAN, whole hole": 531.8, "r²SCAN, half a hole": 531.68, "LAK, whole hole": 531.74}, "mean_energy_eV": {"r²SCAN, whole hole": 538.49, "r²SCAN, half a hole": 538.73, "LAK, whole hole": 538.46}}}